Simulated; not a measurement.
{"formula": "EuNiIO6", "space_group": "P312", "property": "optical response and colour of a metal", "method": {"name": "r²SCAN", "program": "dft", "known_error": "In our tests on 21 metals, its reflectance near 633 nm missed the measured one by 4 percentage points in the median, but by 19 to 28 in copper, TiN and AuAl₂, and in an earlier test by 38 in VN."}, "notes": ["The spectrum is that of independent particles, without local fields or spin–orbit coupling. The free electrons' damping isn't calculated, but taken as 0.1 eV. The transitions between bands are smeared by 0.1 eV, and their lifetimes, which would smooth peaks and dips, are left out.", "A reflectance is a flat surface's at normal incidence, and the colour is that of its mirror reflection in daylight. They and ε are means over polarisations. The film is free-standing and has that mean ε, and the sunlight is AM1.5G. The sphere is far smaller than the wavelength, and a value for a range is a mean over photon energy.", "The lowest plasmon is taken as the first energy at which ε₁ rises through zero with an ε₂ under 2, or under 5 if that zero is sharp. The strongest peak of energy loss can lie far higher.", "The remaining notes are on the crystal's structure and ground state.", "r²SCAN can make the volume of a compound of divalent Eu 5% too small. It also binds trivalent Eu too weakly, by about 0.6 eV for each Eu atom beyond its usual error, in our test against measurement.", "r²SCAN can give a metal moments that are too large, or that the real one lacks, and can choose the wrong order."], "caution": "Some of these results are doubtful; see the notes after them.", "structure": {"cell": {"a": 5.136, "c": 5.04}, "sites": [["Eu", "1a", 0, 0, 0], ["Ni", "1d", "1/3", "2/3", 0.5], ["I", "1f", "2/3", "1/3", 0.5], ["O", "6l", 0.3761, 0.0199, 0.7121]], "relaxed_in": "r²SCAN", "starting_structure": "a guess, made by putting other elements into another crystal's structure, and relaxing or resizing it with learned potentials"}, "values": {"unscreened_plasma_energy_of_free_electrons_eV": 0.29, "polarisation_of_plasmon_and_onset": "across c", "lowest_plasmon_eV": 0.67, "interband_onset_eV": null, "width_of_clear_window_above_plasmon_eV": 0.0, "reflectance_percent": {"450 nm": 14, "550 nm": 12, "633 nm": 12, "650 nm": 11}, "permittivity_at_633_nm": {"ε1": 4.2, "ε2": 0.24}, "interband_ε2": {"0.5 eV": 6.9, "0.75 eV": 1.3, "1 eV": 0.29, "1.25 eV": 0.68, "1.5 eV": 0.68, "2 eV": 0.3, "3 eV": 0.93, "5 eV": 2.6}, "colour_CIELAB": {"L*": 42, "a*": 1, "b*": -4, "C*": 4}, "sunlight_absorbed_by_an_opaque_piece_percent": 88, "daylight_through_a_10_nm_film_percent": 93, "width_of_hyperbolic_range_eV": null, "absorption_of_a_small_sphere_in_water_um2_per_um3": {"400 to 700 nm": 1.8, "700 to 1350 nm": 1.6}, "mean_interband_ε2_from_800_to_2500_nm": 1.2}, "ground_state": {"method": "r²SCAN", "program": "dft", "energy_above_hull_meV_per_atom": 0, "magnetic_order": "ferromagnetic", "kind_of_order_is_decided_in_this_method": false}, "notes_on_the_results": {"notes": ["The plasmon is given for light polarised across c, where the crystal conducts best. With the transitions between bands, the lowest plasmon lies at 0.67 eV, where that polarisation's ε₁ rises through zero and ε₂, with the free electrons' part, is 1.2. By axis, the lowest plasmons are: 0.67 eV across c and 0.68 eV along c.", "Up to 8 eV, the mean ε₂ of the transitions between bands has local peaks of 0.82 at 1.4 eV, 1.6 at 3.4 eV and 3.4 at 5.7 eV. For light polarised across c, the ε₂ of the transitions between bands is already over 1 at 0.3 eV, the lowest energy that is looked at, so no onset is given. But it falls under 1 higher up. Counting only energies below 5 eV, it stays there longest from 0.91 eV, and that stretch ends at 3.02 eV. It is over 1 at the plasmon, so no clear window, in which it would stay under 1, opens there.", "At 633 nm, depending on the polarisation, it reflects 12% across c and 11% along c, a contrast of 2 points by the unrounded values.", "Between 0.5 and 5 eV, a small sphere of it in water absorbs with its most prominent peak at 0.64 eV, where its cross-section for each volume is 21 μm² per μm³ and ε is −3.3 + 1.3i for the polarisation that absorbs most. The sphere's plasmon needs ε₁ near −3.5 and a small ε₂.", "From 0.3 eV, the lowest energy that is looked at, to 0.50 eV, ε₁ is negative for one polarisation and positive for another, and that is the widest of several such stretches. But to count as hyperbolic it has to be larger in size than ε₂ in both, and no such range is 0.05 eV wide. Within that stretch it comes nearest at 0.40 eV, where ε is −3.8 + 14i across c and −1.4 + 8.8i along c.", "These are the figures of the magnetic order that is given, and can change much with that order. The plasma energy and colour can be far off if the moments are false. Its magnetic order, with its orbitals, has less symmetry than the structure, and so adds to any difference between polarisations. Domains, or warmth, would average that part out. r²SCAN misplaces the f levels of Eu, so the transitions from or to them are unreliable.", "The order of its spins splits polarisations that the structure makes alike, so its contrast between polarisations and any hyperbolic range may owe something to that order, and aren't given as values.", "The remaining notes are on the crystal's structure and ground state.", "Its Eu has a moment of about 6 μB, which marks it as trivalent, or nearly so. The real trivalent ion has no moment in its ground state, since its orbital moment, which is left out here, cancels its spin. r²SCAN also puts its one empty majority-spin 4f level at or just above the Fermi level, which closes any real gap or makes it far too narrow.", "The magnetic order is undecided, since the lowest states are too close to rank with confidence.", "A distortion to a lower symmetry strains the crystal by up to 0.9% and shifts atoms by up to 0.02 Å, which is averaged out in the structure that is given.", "r²SCAN puts europium's filled 4f states too high, which often closes a gap, and then makes its magnetic order unreliable. In that functional the crystal's electrons nearly fill whole bands, so the real one may well be a semiconductor."]}, "run_times": {"this_property": ["r²SCAN single point with independent-particle optics (9 atoms, 800 k-points, 200-point k-mesh for the optics, 102 bands, k·p interpolation between the k-points, spin-polarised): 82 s on 16 vCPUs (Intel Xeon)."]}}